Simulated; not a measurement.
{"material": "amorphous Zr₀.₆Hf₀.₄O₁.₂₂N₀.₅₂ on GaN", "family": "amorphous insulators on GaN and silicon carbide", "design": {"channel": "GaN", "host": "Zr", "guest": "Hf", "share": 0.4, "nitrogen": 0.3}, "what": "one cell of amorphous Zr₀.₆Hf₀.₄O₁.₂₂N₀.₅₂", "formula": "Hf15Zr23N20O46", "method": "Quenched from the melt with the learned potential PET-MAD, which also gave the vibrations, and relaxed with its cell in r²SCAN (our DFT code). The gap with vibrations is from one snapshot, so its difference from the gap at rest is noisy. A gap is at Γ. It passes over one filled level for every 20 anions, and up to as many empty ones that are spread over fewer than ten atoms. The optical permittivity is from r²SCAN in VASP.", "check_against_measurements": {"summary": "Barriers for holes were compared with 18 photoemission values from three groups, mostly of simple oxides on GaN. A change of insulator within one group's values was 0.63 eV off, against 1.03 eV for predicting no change, but among the metal oxides alone it was hardly better than predicting no change. Barriers for electrons failed the same check (1.6 eV off, no better than no change), and oxynitrides, the interface's own dipole and the other properties are unchecked.", "properties": {"barrier for holes": {"bar": "missed, with an error in a change of 0.63 eV, where 0.5 was allowed and predicting no change gives 1.03", "least_change_taken_as_resolved": "0.65 eV"}}, "failed": {"barrier for electrons": "an error in a change of 1.63 eV, against a bar of 0.50 and 1.60 for predicting no change"}}, "known_limit": "Against 12 measured cases on GaN and SiC, ten of this method's conduction edges were within about 0.8 eV, as often high as low. MgO's was about 3 eV too low, and that of an oxide of Al and Ti 1.5 eV too high. So a change in the barrier for electrons between insulators was no better than predicting none.", "caveats": ["By our own rule, a cell is partly crystallised if its cations' strongest Bragg peak is over half a perfect crystal's. Glassy ones have 0.15 to 0.4 of it, and some lie between.", "The hybrid's gaps of these glasses can miss those of real films by about 2 eV either way. Silica's is 9.9 eV against a measured 8.9 (Afanas'ev and Stesmans, 2000), and MgO's barriers on GaN are 2.3 eV for holes and 0.1 for electrons, against a measured 1.2 and 2.8 (Supardan and colleagues, 2019)."], "quench_ps": 13.8, "partly_crystallised": false, "density_g_cm3": 6.838, "optical_permittivity_zz": 5.428, "gap_ev": {"r2scan": 2.944, "hse06": 3.734, "dielectric_dependent_pbe0": 3.969, "dielectric_dependent_pbe0_with_vibrations": 3.895}, "cations": {"Hf": {"anions_around": 5.933, "median_bond_angstrom": 2.117}, "Zr": {"anions_around": 6.087, "median_bond_angstrom": 2.142}}, "largest_force_left_ev_angstrom": 0.047, "structure_from_learned_potential": {"lattice_angstrom": [[11.225, 0.0, 0.0], [0.0, 11.225, 0.0], [0.0, 0.0, 11.225]], "sites_fractional": [["Hf", 0.276, 0.8724, 0.4037], ["O", 0.9925, 0.7997, 0.1839], ["O", 0.0783, 0.834, 0.9191], ["Hf", 0.8505, 0.8483, 0.7153], ["Zr", 0.0696, 0.7676, 0.5537], ["N", 0.4225, 0.7233, 0.0234], ["N", 0.8683, 0.7176, 0.8357], ["Zr", 0.5017, 0.5226, 0.0174], ["N", 0.8236, 0.6269, 0.2903], ["O", 0.5914, 0.6302, 0.8782], ["O", 0.2903, 0.705, 0.3561], ["O", 0.9501, 0.1172, 0.7046], ["O", 0.0159, 0.6102, 0.4646], ["N", 0.3844, 0.2269, 0.7015], ["Zr", 0.0665, 0.27, 0.3288], ["Hf", 0.4312, 0.8464, 0.6387], ["Zr", 0.986, 0.6119, 0.2032], ["O", 0.995, 0.4751, 0.7824], ["Hf", 0.5959, 0.5994, 0.6917], ["Zr", 0.524, 0.9547, 0.3136], ["O", 0.6342, 0.2067, 0.7239], ["Hf", 0.2426, 0.2495, 0.5884], ["Zr", 0.8837, 0.1806, 0.1018], ["O", 0.6779, 0.2842, 0.5051], ["N", 0.6662, 0.556, 0.0879], ["O", 0.1483, 0.3789, 0.9712], ["O", 0.6902, 0.8667, 0.3056], ["Zr", 0.4778, 0.6463, 0.4368], ["N", 0.7266, 0.7921, 0.0418], ["O", 0.229, 0.3183, 0.2661], ["O", 0.4601, 0.021, 0.6422], ["O", 0.8839, 0.2542, 0.2788], ["Zr", 0.993, 0.3301, 0.8955], ["Hf", 0.3394, 0.678, 0.1807], ["N", 0.8546, 0.7865, 0.5387], ["Zr", 0.9139, 0.8181, 0.0129], ["N", 0.8837, 0.0422, 0.415], ["N", 0.3856, 0.8742, 0.8239], ["Zr", 0.0182, 0.0415, 0.5534], ["Hf", 0.4039, 0.3527, 0.3036], ["O", 0.8373, 0.288, 0.7859], ["Hf", 0.0472, 0.4844, 0.5965], ["Zr", 0.5432, 0.2035, 0.0825], ["Zr", 0.7505, 0.9364, 0.4697], ["Zr", 0.0388, 0.6442, 0.8468], ["O", 0.2564, 0.8399, 0.5801], ["Hf", 0.684, 0.6962, 0.1976], ["N", 0.5646, 0.3501, 0.9884], ["N", 0.2281, 0.0223, 0.9506], ["Zr", 0.7421, 0.3688, 0.6601], ["Zr", 0.3516, 0.0662, 0.8081], ["Hf", 0.6986, 0.9782, 0.0565], ["Zr", 0.7708, 0.5856, 0.9426], ["N", 0.1255, 0.6353, 0.6739], ["O", 0.5362, 0.99, 0.1288], ["O", 0.3819, 0.2447, 0.465], ["O", 0.5695, 0.2897, 0.2665], ["N", 0.086, 0.1077, 0.2081], ["N", 0.0253, 0.8952, 0.6817], ["O", 0.4013, 0.4722, 0.8543], ["O", 0.1081, 0.3605, 0.4833], ["O", 0.0429, 0.4348, 0.2291], ["N", 0.9424, 0.6184, 0.0269], ["O", 0.6364, 0.9607, 0.8898], ["N", 0.6399, 0.6118, 0.5155], ["O", 0.5616, 0.4187, 0.6791], ["O", 0.8808, 0.9597, 0.8699], ["Zr", 0.5229, 0.1769, 0.5708], ["N", 0.465, 0.844, 0.4553], ["O", 0.171, 0.6161, 0.1454], ["Zr", 0.4953, 0.3142, 0.8211], ["O", 0.2224, 0.6487, 0.8869], ["O", 0.7104, 0.1332, 0.1787], ["O", 0.1825, 0.1031, 0.7104], ["O", 0.7487, 0.9884, 0.6499], ["O", 0.5915, 0.786, 0.715], ["O", 0.7457, 0.1417, 0.9728], ["O", 0.8792, 0.9863, 0.1133], ["O", 0.2103, 0.409, 0.6748], ["O", 0.344, 0.0072, 0.3038], ["O", 0.9962, 0.1538, 0.9438], ["O", 0.3749, 0.193, 0.1442], ["Hf", 0.2545, 0.0559, 0.1392], ["Zr", 0.7797, 0.1102, 0.7961], ["O", 0.5127, 0.6921, 0.263], ["N", 0.0911, 0.899, 0.4176], ["O", 0.747, 0.5208, 0.7613], ["N", 0.6094, 0.0706, 0.4233], ["Hf", 0.7136, 0.2092, 0.3457], ["O", 0.2596, 0.865, 0.1431], ["Zr", 0.2659, 0.8239, 0.9587], ["Hf", 0.198, 0.4379, 0.1274], ["Zr", 0.2876, 0.5598, 0.7422], ["Hf", 0.0642, 0.0169, 0.8355], ["N", 0.3764, 0.488, 0.1583], ["O", 0.4143, 0.6432, 0.6366], ["O", 0.4645, 0.1499, 0.9173], ["O", 0.1347, 0.1474, 0.4718], ["Hf", 0.5451, 0.8064, 0.8989], ["O", 0.4138, 0.4838, 0.4143], ["O", 0.8693, 0.4533, 0.5565], ["Zr", 0.992, 0.961, 0.2744], ["Zr", 0.8208, 0.6177, 0.4677], ["O", 0.8889, 0.3467, 0.0301]]}, "structure_after_r2scan": {"lattice_angstrom": [[11.162, -0.021, -0.036], [-0.021, 11.352, 0.257], [-0.036, 0.257, 11.105]], "sites_fractional": [["Hf", 0.2772, 0.8662, 0.3971], ["O", 0.9876, 0.8033, 0.1903], ["O", 0.0786, 0.8322, 0.9316], ["Hf", 0.8444, 0.8448, 0.7212], ["Zr", 0.0673, 0.7673, 0.5494], ["N", 0.4283, 0.7193, 0.0277], ["N", 0.8577, 0.7093, 0.8421], ["Zr", 0.5103, 0.521, 0.021], ["N", 0.8187, 0.6317, 0.2977], ["O", 0.6131, 0.6313, 0.8924], ["O", 0.2897, 0.6981, 0.3635], ["O", 0.9535, 0.092, 0.697], ["O", 0.0158, 0.6152, 0.4555], ["N", 0.3848, 0.2293, 0.7045], ["Zr", 0.0651, 0.2686, 0.3263], ["Hf", 0.4273, 0.8491, 0.6422], ["Zr", 0.9868, 0.6158, 0.2198], ["O", 0.9888, 0.4952, 0.7843], ["Hf", 0.5811, 0.5849, 0.716], ["Zr", 0.5241, 0.9601, 0.3161], ["O", 0.6378, 0.209, 0.7233], ["Hf", 0.238, 0.2481, 0.5936], ["Zr", 0.8839, 0.1876, 0.0878], ["O", 0.6808, 0.2845, 0.4953], ["N", 0.6743, 0.5488, 0.0985], ["O", 0.1528, 0.3849, 0.9657], ["O", 0.687, 0.8696, 0.3118], ["Zr", 0.4752, 0.642, 0.4511], ["N", 0.7158, 0.8083, 0.0517], ["O", 0.2256, 0.324, 0.2654], ["O", 0.4556, 0.0237, 0.6382], ["O", 0.8848, 0.2561, 0.2652], ["Zr", 0.0046, 0.3366, 0.8745], ["Hf", 0.3442, 0.6705, 0.1891], ["N", 0.8584, 0.7934, 0.5407], ["Zr", 0.9037, 0.8105, 0.0177], ["N", 0.8881, 0.0473, 0.4135], ["N", 0.3874, 0.8756, 0.829], ["Zr", 0.0282, 0.0323, 0.5473], ["Hf", 0.4007, 0.3553, 0.3059], ["O", 0.861, 0.2803, 0.7517], ["Hf", 0.0455, 0.4854, 0.59], ["Zr", 0.5338, 0.2063, 0.0878], ["Zr", 0.7514, 0.9399, 0.4695], ["Zr", 0.0423, 0.6696, 0.8277], ["O", 0.2541, 0.8411, 0.5779], ["Hf", 0.6796, 0.6929, 0.1979], ["N", 0.5656, 0.3526, 0.9881], ["N", 0.2291, 0.018, 0.9521], ["Zr", 0.7396, 0.3704, 0.6482], ["Zr", 0.3559, 0.065, 0.8111], ["Hf", 0.6949, 0.9891, 0.0513], ["Zr", 0.7892, 0.548, 0.9535], ["N", 0.1309, 0.631, 0.6641], ["O", 0.5334, 0.0036, 0.129], ["O", 0.3768, 0.2444, 0.4669], ["O", 0.5627, 0.2877, 0.2652], ["N", 0.0864, 0.1112, 0.2027], ["N", 0.028, 0.869, 0.6976], ["O", 0.435, 0.491, 0.8361], ["O", 0.103, 0.36, 0.484], ["O", 0.0381, 0.4369, 0.2269], ["N", 0.9376, 0.6241, 0.0419], ["O", 0.6343, 0.9653, 0.8837], ["N", 0.6381, 0.612, 0.5352], ["O", 0.5573, 0.4101, 0.6616], ["O", 0.8797, 0.9538, 0.8717], ["Zr", 0.5221, 0.18, 0.5685], ["N", 0.4632, 0.842, 0.4555], ["O", 0.1725, 0.6198, 0.1485], ["Zr", 0.5047, 0.3117, 0.8176], ["O", 0.2219, 0.6455, 0.8858], ["O", 0.7094, 0.1463, 0.1674], ["O", 0.1846, 0.0964, 0.7095], ["O", 0.742, 0.9858, 0.6497], ["O", 0.5822, 0.7761, 0.7199], ["O", 0.7541, 0.1468, 0.9583], ["O", 0.876, 0.9966, 0.1114], ["O", 0.195, 0.3981, 0.6892], ["O", 0.3434, 0.0107, 0.3056], ["O", 0.0, 0.158, 0.9323], ["O", 0.3635, 0.1976, 0.1423], ["Hf", 0.255, 0.0561, 0.1392], ["Zr", 0.787, 0.1079, 0.7854], ["O", 0.5149, 0.6814, 0.2725], ["N", 0.0924, 0.9031, 0.4153], ["O", 0.7332, 0.4935, 0.7768], ["N", 0.6114, 0.0744, 0.4218], ["Hf", 0.7155, 0.2111, 0.3387], ["O", 0.2702, 0.8606, 0.1528], ["Zr", 0.2705, 0.8217, 0.9659], ["Hf", 0.1923, 0.4458, 0.1241], ["Zr", 0.2809, 0.5516, 0.7476], ["Hf", 0.0652, 0.0098, 0.8403], ["N", 0.3746, 0.4867, 0.1569], ["O", 0.4047, 0.6403, 0.6384], ["O", 0.4669, 0.1518, 0.9209], ["O", 0.1359, 0.1502, 0.4698], ["Hf", 0.5564, 0.8026, 0.9045], ["O", 0.4162, 0.4819, 0.4149], ["O", 0.8679, 0.4641, 0.5559], ["Zr", 0.9873, 0.9654, 0.2688], ["Zr", 0.8122, 0.6274, 0.4755], ["O", 0.8858, 0.3603, 0.9999]]}, "run_times": ["r²SCAN and HSE06 on the channel's crystal in our DFT code (4 atoms): 11 s on 16 vCPUs (Intel Xeon).", "melt, quench and vibrations of the glass with PET-MAD, 6 runs (104 atoms): 1,977 to 2,547 s each on 4 vCPUs (AMD EPYC).", "r²SCAN relaxation of the glass in our DFT code, 6 runs (104 atoms): 116 to 1,051 s each on 16 vCPUs (AMD EPYC, Intel Xeon).", "levels of the glass in our DFT code, once with HSE06 and twice with dielectric-dependent PBE0, 6 runs (104 atoms): 361 to 613 s each on 16 vCPUs (AMD EPYC, Intel Xeon).", "melt and quench of the insulator on the channel with PET-MAD, 10 runs (285 atoms): 1,681 to 1,999 s each on 16 vCPUs (AMD EPYC).", "r²SCAN relaxation of the stack in our DFT code, 10 runs (375 atoms): 446 to 1,885 s each on 16 vCPUs (AMD EPYC, Intel Xeon)."]}